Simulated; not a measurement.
{"formula": "Li2ClF", "space_group": "P4/nmm", "property": "electric field gradients and quadrupole couplings", "method": {"name": "r²SCAN", "program": "dft", "known_error": "In our tests on 74 crystals, 83 quadrupole couplings of various elements lay typically 10% from the measured ones, and within 25% four times in five, though small ones can be far off."}, "notes": ["The gradients are for atoms at rest. Vzz is the tensor's principal value of largest size. A coupling is the size of eQVzz/h, for the isotope's tabulated quadrupole moment Q (Stone, IAEA, INDC(NDS)-0833, 2021). A site's number counts its element's sites in the structure's order.", "The remaining notes are on the crystal's structure and ground state.", "The gap of a halide in r²SCAN is typically 25 to 35% too narrow, by our tests."], "values": {"sites": {"Li1": {"Vzz_1e21_V_per_m2": 0.154, "asymmetry": 0.0, "isotope": "7Li", "quadrupole_coupling_size_MHz": 0.149, "highest_NQR_line_MHz": 0.075}, "Li2": {"Vzz_1e21_V_per_m2": -0.087, "asymmetry": 0.0, "isotope": "7Li", "quadrupole_coupling_size_MHz": 0.084, "highest_NQR_line_MHz": 0.042}, "Cl": {"Vzz_1e21_V_per_m2": -1.01, "asymmetry": 0.0, "Vzz_axis": "along c (towards a neighbouring Li)", "isotope": "35Cl", "quadrupole_coupling_size_MHz": 2.0, "highest_NQR_line_MHz": 0.999}, "F": {"Vzz_1e21_V_per_m2": -0.84, "asymmetry": 0.0}}}, "structure": {"origin_choice": 2, "cell": {"a": 3.641, "c": 7.669}, "sites": [["Li", "2a", 0.75, 0.25, 0], ["Li", "2c", 0.25, 0.25, 0.3367], ["Cl", "2c", 0.25, 0.25, 0.6663], ["F", "2c", 0.25, 0.25, 0.0791]], "relaxed_in": "r²SCAN", "starting_structure": "a calculated one from the Alexandria database"}, "ground_state": {"method": "r²SCAN", "program": "dft", "energy_above_hull_meV_per_atom": 28, "magnetic_order": "none"}, "notes_on_the_results": {"notes": ["By Löwdin's projections, Cl's p orbital along the axis of Vzz holds 1.92 electrons, and the two across it 1.92 each on average. These counts move charge from anions to cations, so they compare only between sites with like neighbours, and to about 0.03 electron. In our tests an imbalance of under 0.2 electron followed the gradient poorly."]}, "run_times": {"this_property": ["r²SCAN single point with electric field gradients (8 atoms, 384 k-points): 10 s on 4 vCPUs (Intel Xeon).", "r²SCAN single point (8 atoms, 384 k-points): 4 s on 4 vCPUs (Intel Xeon).", "Together these used 56 vCPU-seconds."]}}